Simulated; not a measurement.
{"formula": "Y6CuTe2", "space_group": "P-62m", "property": "Bader charges", "method": {"name": "r²SCAN+rVV10, with Bader's analysis of the density", "program": "our DFT code", "known_error": "In our tests on over 100 crystals, our DFT code's and VASP's mean charges of an element differed by 0.01 e in the median, and by about 0.3 e at most, in perchlorates, where our DFT code's match a calculation with all the electrons."}, "notes": ["Sites are numbered by element in the order of the structure's list, and are given only where an element's atoms differ by 0.05 e or more.", "A range is over the atoms of one site, which the magnetic order or its distortion makes unlike.", "A Bader charge is not an oxidation state: in a salt it's usually smaller, and in an alloy it also counts how the atoms share the space.", "Our own script averages the atoms' charges, and gives any maximum of the density on a bond between two like atoms of a non-metal or metalloid to those atoms.", "Electrons between the atoms, as in an electride, count as an atom's unless the density has a maximum there.", "The values leave out spin–orbit coupling."], "caution": "The crystal's structure or ground state is in some doubt; see the notes after the results.", "structure": {"cell": {"a": 8.37, "c": 3.978}, "sites": [["Y", "3f", 0.4039, 0, 0], ["Y", "3g", 0.7574, 0, 0.5], ["Cu", "1a", 0, 0, 0], ["Te", "2d", "1/3", "2/3", 0.5]], "relaxed_in": "r²SCAN+rVV10", "starting_structure": "a calculated one from the Alexandria database"}, "values": {"mean_charges_e": {"Y": 1.01, "Cu": -2.34, "Te": -1.86}, "charges_of_unlike_sites_e": {"Y1": {"from": 0.88, "to": 0.94}, "Y2": 1.12}, "mean_basin_volumes_Å3": {"Y": 22.0, "Cu": 30.9, "Te": 39.3}}, "ground_state": {"method": "r²SCAN+rVV10", "program": "our DFT code", "energy_above_hull_meV_per_atom": 21, "magnetic_order": "ferrimagnetic", "kind_of_order_is_decided_in_this_method": false}, "notes_on_the_results": {"notes": ["The remaining notes are on the crystal's structure and ground state.", "Another structure of this formula, one built by analogy with a form of Lu₆CuTe₂, in space group Pnma, lies 16 meV per atom below the crystal.", "The magnetic order is undecided, since the lowest states are too close to rank with confidence. DFT often gives a metal weak moments that the real one lacks, so this one's may not be real.", "In its magnetic order, a distortion strains the crystal by up to 0.4% and shifts atoms by up to 0.03 Å, which is averaged out in the structure that is given."]}, "run_times": {"this_property": ["Our DFT code, r²SCAN+rVV10 single point with Bader charges (9 atoms, 468 k-points, spin-polarised): 9.2 min on 16 vCPUs (AMD EPYC)."]}}